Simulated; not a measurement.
{"formula": "LiSr4Mo3O12", "space_group": "Im-3m", "property": "relaxed structure and formation energy", "method": {"name": "r²SCAN+U (U = 2.7 eV on Mo)", "program": "dft", "known_error": "On oxides and halides with a U in our tests, it missed measured formation enthalpies by 0.03 eV per atom and volumes by 1% on average. Its competing phases and elements may have used any of our builds. Put on one zero, their energies agreed within 0.13 meV per atom in nine of ten, but about one magnetic run in fifty ended in another state."}, "notes": ["A learned potential took the relaxation's first steps, and DFT finished it. No distortion of lower symmetry was looked for, except any that an order of spins or orbitals brings, so the crystal may be unstable against one.", "The hull is built from a list of measured and predicted phases of these elements, in the same method. Most of those were relaxed by a learned potential and then loosely by DFT, which in a few left the potential's cell as it was.", "The energies of the metals with a U, and of O₂, F₂ and Cl₂, each have a shift that is fitted to measured formation enthalpies.", "A label such as O1 counts that element's sites, in the structure's order.", "The formation energy is relative to bcc Li, fcc Sr (ferromagnetic in r²SCAN, unlike the real metal; the moments lower that metal by about 8 meV per Sr atom), Mo's fitted energy and O₂'s fitted energy.", "Our list of phases has no other structure of this formula, so none was compared.", "The gap in r²SCAN+U may be too narrow, but a U on Mo or W can also open a gap in a crystal that is really a metal.", "r²SCAN+U can choose the wrong magnetic order, or give one to a crystal that really has none.", "A U can give moments to a compound with one d electron that really has none, as it does the metal SrVO₃, and VO₂, whose ions really pair."], "caution": "Some of these results are doubtful; see the notes after them.", "structure": {"cell": {"a": 7.969}, "sites": [["Li", "2a", 0, 0, 0], ["Sr", "8c", 0.25, 0.25, 0.25], ["Mo", "6b", 0, 0.5, 0.5], ["O", "12d", 0.25, 0, 0.5], ["O", "12e", 0.2651, 0, 0]], "relaxed_in": "r²SCAN+U (U = 2.7 eV on Mo)", "before_relaxation": {"source": "a calculated one from the Alexandria database", "space_group": "Im-3m", "cell": {"a": 8.094}, "sites": [["Li", "2a", 0, 0, 0], ["Sr", "8c", 0.25, 0.25, 0.25], ["Mo", "6b", 0, 0.5, 0.5], ["O", "12d", 0.25, 0, 0.5], ["O", "12e", 0.2648, 0, 0]]}}, "values": {"formation_energy_eV_per_atom": -2.654, "energy_above_hull_meV_per_atom": 11, "band_gap_eV": 1.52, "density_g_per_cm3": 5.49, "volume_Å3_per_atom": 12.65, "magnetic_order": "ferromagnetic", "kind_of_order_is_decided_in_this_method": true, "net_moment_μB_per_formula_unit": 3.0, "dimensions_of_bonding": 3, "is_polar": false, "nearest_neighbours_Å": {"Mo–O": 1.87, "Li–O": 2.11, "Sr–O": 2.82}, "neighbours": {"Li": "6 O at 2.11 Å [LiO₆ octahedron]", "Sr": "12 O at 2.82 Å [SrO₁₂ cuboctahedron]", "Mo": "6 O (2 at 1.87 and 4 at 1.99 Å) [MoO₆ octahedron]", "O1": "2 Mo at 1.99 Å (180° apart) and 4 Sr at 2.82 Å", "O2": "1 Mo at 1.87 Å, 1 Li at 2.11 Å and 4 Sr at 2.82 Å"}, "shortest_distances_of_other_pairs_Å": {"Li–Sr": 3.45, "Sr–Mo": 3.45, "Li–Mo": 3.98, "Sr–Sr": 3.98, "Mo–Mo": 3.98}, "lowest_mixture_of_other_formulas": [{"formula": "Sr4Mo3O10", "space_group": "Pbca", "share_of_atoms": 0.425, "formation_energy_eV_per_atom": -2.695, "structure_is_by_analogy": true}, {"formula": "SrMoO4", "space_group": "I4_1/a", "share_of_atoms": 0.263, "formation_energy_eV_per_atom": -2.678, "structure_is_from": "the Materials Project"}, {"formula": "Sr3MoO6", "space_group": "P1", "share_of_atoms": 0.188, "formation_energy_eV_per_atom": -2.848, "structure_is_by_analogy": true}, {"formula": "Li4MoO5", "space_group": "C2/c", "share_of_atoms": 0.125, "formation_energy_eV_per_atom": -2.256, "structure_is_from": "OQMD"}], "energy_above_that_mixture_meV_per_atom": 11}, "notes_on_the_results": {"notes": ["Through its 6 O, Li shares faces with 8 Sr, and corners with 6 Mo. Through its 12 O, Sr shares faces with 2 Li, 6 Sr and 6 Mo, and corners with 12 Sr. Through its 6 O, Mo shares faces with 8 Sr, and corners with 2 Li and 4 Mo (Mo–O–Mo 180°).", "The Li₄MoO₅ in the mixture lies 11 meV per atom below a measured form, which is in space group P-1 (COD 1535531).", "Occupations of the d shells' natural orbitals, out of 1 for each spin, with U = 2.7 eV on Mo: Mo, majority 0.94, 0.41, 0.40 × 2, 0.35 and minority 0.39, 0.35, 0.32 × 2, 0.23.", "The electrons with a U may settle in several states, and this is the lowest that a search found in this cell.", "Whether the band gap is direct is left open, since the calculated cell is nearly 4 copies of a smaller one, whose bands it folds together."]}, "run_times": {"relaxation_and_ground_state": ["The learned potential PET-MAD, first guess at the structure, which DFT may not use (20 atoms): 12 s on 4 vCPUs (AMD EPYC).", "r²SCAN+U single point, 12 runs: from 4 s (20 atoms, 3×3×3 k-mesh, light settings) to 40 s (40 atoms, 16 k-points, spin-polarised, light settings) on 4 vCPUs, summing to 2.9 min.", "r²SCAN+U single point, 3 runs (spin-polarised): from 10 s (80 atoms, 8 k-points, light settings) to 2.1 min (40 atoms, 128 k-points) on 16 vCPUs, summing to 3.4 min.", "r²SCAN+U search for the lowest filling of the orbitals, 2 runs (20 atoms, 3×3×3 k-mesh, spin-polarised, light settings): 5 to 45 s each on 4 vCPUs (AMD EPYC).", "r²SCAN+U relaxation (20 atoms, 32 k-points, spin-polarised, 5 steps): 14 s on 4 vCPUs (AMD EPYC).", "r²SCAN+U single point with band energies, 2 runs (20 atoms, 256 k-points, spin-polarised): 23 s (bands at 19 k-points) and 52 s (bands at 8 k-points) on 16 vCPUs (Intel Xeon).", "Together these used 91 vCPU-minutes."]}}